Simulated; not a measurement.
{"formula": "LaSc2Cu2Ga2", "space_group": "R-3m", "property": "relaxed structure and formation energy", "method": {"name": "r²SCAN", "program": "dft", "known_error": "On alloys and other crystals with few anions or none in our tests, it missed measured formation enthalpies by 0.05 eV per atom and volumes by 1.5% on average. Its competing phases and elements may have used any of our builds. Put on one zero, their energies agreed within 0.13 meV per atom in nine of ten, but about one magnetic run in fifty ended in another state."}, "notes": ["A learned potential took the relaxation's first steps, and DFT finished it. No distortion of lower symmetry was looked for, except any that an order of spins or orbitals brings, so the crystal may be unstable against one.", "The hull is built from a list of measured and predicted phases of these elements, in the same method. Most of those were relaxed by a learned potential and then loosely by DFT, which in a few left the potential's cell as it was.", "In our tests the cohesive energies of 22 transition metals missed by 0.4 eV per atom on average, and a compound carries its elements' errors in proportion.", "The states at the Fermi level are averaged over about 0.1 eV.", "The formation energy is relative to double hcp La, hcp Sc (ferromagnetic in r²SCAN, unlike the real metal; the moments lower that metal by about 40 meV per Sc atom), fcc Cu and α-Ga.", "Our list of phases has no other structure of this formula, so none was compared."], "values": {"formation_energy_eV_per_atom": -0.474, "energy_above_hull_meV_per_atom": 46, "cohesive_energy_eV_per_atom": 4.11, "band_gap_eV": 0.0, "states_at_fermi_level_per_eV_per_atom": 0.34, "unenhanced_sommerfeld_coefficient_mJ_per_K2_per_mol_of_atoms": 0.79, "density_g_per_cm3": 5.82, "volume_Å3_per_atom": 20.2, "magnetic_order": "none", "dimensions_of_bonding": 3, "is_polar": false, "nearest_neighbours_Å": {"Cu–Ga": 2.51, "Sc–Cu": 2.73, "La–Ga": 3.32}, "neighbours": {"La": "6 Ga at 3.32 Å, 2 Sc at 3.41 Å and 6 Cu at 3.42 Å", "Sc": "3 Cu at 2.73 Å, 4 Ga (3 at 2.80 and 1 at 3.07 Å), 3 Sc at 3.11 Å and 1 La at 3.41 Å", "Cu": "3 Ga at 2.51 Å, 3 Sc at 2.73 Å and 3 La at 3.42 Å", "Ga": "3 Cu at 2.51 Å, 4 Sc (3 at 2.80 and 1 at 3.07 Å) and 3 La at 3.32 Å"}, "lowest_mixture_of_other_formulas": [{"formula": "LaScCu2Ga2", "space_group": "P-3m1", "share_of_atoms": 0.514, "formation_energy_eV_per_atom": -0.559, "structure_is_from": "Alexandria"}, {"formula": "La2Sc3Ga4", "space_group": "P2_1/c", "share_of_atoms": 0.257, "formation_energy_eV_per_atom": -0.666, "structure_is_from": "Alexandria"}, {"formula": "ScCu", "space_group": "Pm-3m", "share_of_atoms": 0.229, "formation_energy_eV_per_atom": -0.27, "structure_is_from": "the Materials Project"}], "energy_above_that_mixture_meV_per_atom": 46}, "structure": {"cell": {"a": 4.345, "c": 25.942}, "sites": [["La", "3a", 0, 0, 0], ["Sc", "6c", 0, 0, 0.1313], ["Cu", "6c", 0, 0, 0.4227], ["Ga", "6c", 0, 0, 0.2496]], "relaxed_in": "r²SCAN", "before_relaxation": {"source": "a calculated one from the Alexandria database", "space_group": "R-3m", "cell": {"a": 4.386, "c": 25.824}, "sites": [["La", "3a", 0, 0, 0], ["Sc", "6c", 0, 0, 0.1313], ["Cu", "6c", 0, 0, 0.423], ["Ga", "6c", 0, 0, 0.2502]]}}, "notes_on_the_results": {"notes": ["No lower state came from starting with parallel or opposed spins."]}, "run_times": {"relaxation_and_ground_state": ["The learned potential PET-MAD, first guess at the structure, which DFT may not use (7 atoms): 23 s on 4 vCPUs (Intel Xeon).", "r²SCAN single point, 7 runs: from 8 s (7 atoms, 256 k-points, light settings) to 22 s (14 atoms, 128 k-points, spin-polarised, light settings) on 4 vCPUs (AMD EPYC), summing to 96 s.", "r²SCAN single point, 2 runs (14 atoms, 128 k-points, spin-polarised, light settings): 15 to 16 s each on 16 vCPUs (AMD EPYC).", "r²SCAN relaxation (7 atoms, 338 k-points, 6 steps): 29 s on 4 vCPUs (AMD EPYC).", "r²SCAN single point with band energies (7 atoms, 392 k-points, bands at 156 k-points): 20 s on 4 vCPUs (AMD EPYC).", "Together these used 19 vCPU-minutes."]}}